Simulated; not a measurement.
{"formula": "V2NiSi2", "space_group": "C2/m", "property": "electric field gradients and quadrupole couplings", "method": {"name": "r²SCAN", "program": "our DFT code", "known_error": "In our tests on 74 crystals, none a known magnet or with a U, 83 quadrupole couplings lay typically 10% from the measured ones, but small ones can be far off, and in four salts with nearly degenerate d orbitals Fe's Mössbauer splittings were mostly 1.6 to 3 times too large."}, "notes": ["The gradients are for atoms at rest. Vzz is the tensor's principal value of largest size. A coupling is the size of eQVzz/h, for the isotope's tabulated quadrupole moment Q (Stone, IAEA, INDC(NDS)-0833, 2021). A site's number counts its element's sites in the structure's order.", "The gradient at Ni is less sure than the known error says. In our repeats of gradients over 0.3 × 10²¹ V/m² that passed our other checks, our DFT code's and VASP's sizes differed by over a quarter at 17 of 48 sites of Ni and 12 of 44 of Ir, against 4% of all others.", "The gradients are those of the magnetic state, whose order, uneven filling of the orbitals or slight distortion can give a site a gradient or an asymmetry that the structure's symmetry forbids. Where it makes a site's atoms differ, the largest is given. An NQR line leaves out the hyperfine field of that order, which would split it."], "caution": "Some of these results are doubtful; see the notes after them.", "values": {"sites": {"V1": {"Vzz_1e21_V_per_m2": -1.65, "asymmetry": 0.45, "Vzz_axis": "at 51° to its shortest bond (to Si)", "isotope": "51V", "quadrupole_coupling_size_MHz": 2.08, "highest_NQR_line_MHz": 0.436}, "V2": {"Vzz_1e21_V_per_m2": -2.05, "asymmetry": 0.33, "Vzz_axis": "at 45° to its shortest bond (to Si)", "isotope": "51V", "quadrupole_coupling_size_MHz": 2.57, "highest_NQR_line_MHz": 0.545}, "Ni": {"Vzz_1e21_V_per_m2": 1.44, "asymmetry": 0.85, "isotope": "61Ni", "quadrupole_coupling_size_MHz": 5.63, "highest_NQR_line_MHz": 3.14}, "Si1": {"Vzz_1e21_V_per_m2": -2.07, "asymmetry": 0.6}, "Si2": {"Vzz_1e21_V_per_m2": 2.02, "asymmetry": 0.63}}}, "structure": {"cell": {"a": 9.338, "b": 3.555, "c": 8.701, "beta": 117.98}, "sites": [["V", "4i", 0.0168, 0, 0.1787], ["V", "4i", 0.1903, 0, 0.5989], ["Ni", "4i", 0.2888, 0, 0.1445], ["Si", "4i", 0.3597, 0, 0.9305], ["Si", "4i", 0.4728, 0, 0.6183]], "relaxed_in": "r²SCAN", "starting_structure": "a calculated one from the Alexandria database"}, "ground_state": {"method": "r²SCAN", "program": "our DFT code", "energy_above_hull_meV_per_atom": 86, "magnetic_order": "antiferromagnetic"}, "notes_on_the_results": {"notes": ["By Löwdin's projections, V1's d orbitals hold 4.07 electrons, and dxy + dx²−y² − (dxz + dyz)/2 − dz² is −0.05, with z along the axis of Vzz; V2's d orbitals hold 4.01 electrons, and dxy + dx²−y² − (dxz + dyz)/2 − dz² is −0.09, with z along the axis of Vzz. These counts move charge from anions to cations, so they compare only between sites with like neighbours, and to about 0.03 electron. A positive imbalance makes Vzz more positive, but uneven p orbitals, which aren't counted, often outweigh it.", "At Ni, Si1 and Si2, a coarser mesh of k-points may change the gradient by up to a quarter, or by 0.04 × 10²¹ V/m² where it is small.", "Where the asymmetry is near 1, Vzz's sign and axis say little.", "The remaining notes are on the crystal's structure and ground state.", "Only some starts reach its moments, and DFT often gives such a metal moments that the real one lacks, so this one's may not be real."]}, "run_times": {"this_property": ["Our DFT code, r²SCAN single point with electric field gradients, 2 runs (20 atoms, spin-polarised): 3.5 min (432 k-points) and 3.5 min (784 k-points) on 16 vCPUs (Intel Xeon).", "Our DFT code, r²SCAN single point (20 atoms, 450 k-points, spin-polarised): 85 s on 16 vCPUs (AMD EPYC).", "Together these used 2.2 vCPU-hours."]}}